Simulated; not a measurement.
{"formula": "Sr2YInS5", "space_group": "Cmc2_1", "property": "band gap under pressure", "method": {"name": "r²SCAN, from cells of slightly less and more volume with the shape and atoms relaxed, at 0 K", "program": "dft", "known_error": "In our tests of r²SCAN on nine mostly stiff crystals without moments, the gap's dE/d ln V was on average 1.0 eV from the measured one and its dE/dP 7 meV per GPa, though a soft crystal's error per GPa can be many times that."}, "notes": ["The remaining notes are on the crystal's structure and ground state.", "The gap in r²SCAN is typically 20 to 30% too narrow, by our tests."], "caution": "Some of these results are doubtful; see the notes after them.", "structure": {"cell": {"a": 4.039, "b": 17.176, "c": 12.698}, "sites": [["Sr", "4a", 0, 0.1121, 0], ["Sr", "4a", 0, 0.1388, 0.3823], ["Y", "4a", 0, 0.2134, 0.6734], ["In", "4a", 0, 0.4722, 0.2364], ["S", "4a", 0, 0.052, 0.6291], ["S", "4a", 0, 0.2846, 0.0284], ["S", "4a", 0, 0.3162, 0.3161], ["S", "4a", 0, 0.3691, 0.6879], ["S", "4a", 0, 0.4918, 0.9191]], "relaxed_in": "r²SCAN", "starting_structure": "a calculated one from the Alexandria database"}, "values": {"gap_slope_with_pressure_meV_per_GPa": null, "gap_slope_with_log_volume_eV": null, "least_direct_gap_slope_with_log_volume_eV": null, "hydrostatic_bulk_modulus_GPa": null}, "ground_state": {"method": "r²SCAN", "program": "dft", "energy_above_hull_meV_per_atom": 14, "band_gap_eV": 2.3, "magnetic_order": "none"}, "notes_on_the_results": {"notes": ["Under pressure the cell's shape doesn't follow smoothly, so the numbers that follow may be far off, and don't count as results. With 2% less and more volume (steps of 0.02 in ln V), and the shape and atoms relaxed, the pressure changes by +1.18 and −0.95 GPa, which is a bulk modulus of 53.2 GPa. Each 1% of volume changes a by 0.29%, b by 0.12% and c by 0.59%. The r²SCAN gap changes by +39 meV when squeezed and by −21 meV when stretched. Those make no single slope. The squeezed side alone gives a dE/d ln V of −1.95 eV and the stretched side −1.05, and neither counts as a result. The least direct gap changes by +39 meV when squeezed and by −21 meV when stretched. Those make no single slope. The squeezed side alone gives a dE/d ln V of −1.95 eV and the stretched side −1.05, and neither counts as a result.", "Its elastic constants didn't settle whether the structure is mechanically stable, and these results are for it with its symmetry kept."]}, "run_times": {"this_property": ["r²SCAN relaxation in a fixed cell, 8 runs (18 atoms, 120 k-points): from 30 s (4 steps) to 70 s (7 steps) on 16 vCPUs (AMD EPYC), summing to 6.6 min.", "r²SCAN single point with band energies, 3 runs (18 atoms, 24 k-points, bands at 54 k-points): 19 to 20 s each on 16 vCPUs (AMD EPYC), summing to 59 s.", "Together these used 2.0 vCPU-hours."]}}